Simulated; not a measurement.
{"formula": "LiCaPuO5", "space_group": "C2/c", "property": "effective masses", "method": {"name": "r²SCAN without spin–orbit coupling or phonons, as the bare bands' conductivity masses, averaged over each edge's carriers at 300 K", "program": "The DFT code and BoltzTraP2 26.3.1"}, "notes": ["A carrier's mass is the harmonic mean over directions.", "The distance to the next band is the least at one k-point, among the states within 0.1 eV of the edge.", "The moments are held in their order, which a real crystal may have lost at 300 K. Another order, even of nearly the same energy, can halve or double a heavy mass.", "In reality an actinide's 5f bands are much changed by spin–orbit coupling and by correlation, which are left out, so the figures for any edge that is made of them are only a rough guide.", "Coordinates of k are in the reciprocal axes of the conventional cell.", "The remaining notes are on the crystal's structure and ground state.", "A partly filled 5f shell has several states in r²SCAN, and a calculation can end in one that is up to 0.1 eV per atom above the lowest, with another gap and another ranking of the magnetic orders.", "r²SCAN puts the filled 5f levels of plutonium too high and the empty ones too low, so the real gap may be much wider than r²SCAN's, as it was by 1.5 to 2 eV in our tests of three dioxides.", "With spin–orbit coupling a gap in r²SCAN is usually too narrow, so it needn't be nearer the real one than the gap without.", "r²SCAN can choose the wrong magnetic order, or give one to a crystal that really has none."], "caution": "Some of these results are doubtful; see the notes after them.", "values": {"electron_mass_mₑ": 6.1, "electron_masses_by_direction_mₑ": {"at 2° from [101]": 2.4, "at 7° from [10−1]": 25, "along b": 25}, "electron_density_of_states_mass_mₑ": 7.8, "effective_density_of_conduction_states_at_300_K_per_cm3": 5.4e+20, "conduction_bottom_at": "Γ", "distance_to_the_next_conduction_band_of_its_spin_eV": 0.04, "hole_mass_mₑ": 3.3, "hole_masses_by_direction_mₑ": {"at 7° from the normal to the ab plane": 13, "across that direction": 2.4}, "hole_density_of_states_mass_mₑ": 3.6, "effective_density_of_valence_states_at_300_K_per_cm3": 1.7e+20, "valence_top_at": "zone-boundary point k = (0, 1, 0)", "distance_to_the_next_valence_band_of_its_spin_eV": 0.2}, "structure": {"cell": {"a": 6.733, "b": 9.196, "c": 7.833, "beta": 114.55}, "sites": [["Li", "4e", 0, 0.0572, 0.25], ["Ca", "4e", 0, 0.4189, 0.25], ["Pu", "4c", 0.25, 0.25, 0], ["O", "4e", 0, 0.6664, 0.25], ["O", "8f", 0.0339, 0.203, 0.087], ["O", "8f", 0.2477, 0.445, 0.0991]], "relaxed_in": "r²SCAN", "starting_structure": "a calculated one from the Alexandria database"}, "ground_state": {"method": "r²SCAN", "program": "dft", "energy_above_hull_meV_per_atom": 23, "magnetic_order": "antiferromagnetic"}, "notes_on_the_results": {"notes": ["The gap of these bands, 1.70 eV, is well under HSE06's, 3.08, so their edges may be other states than the real ones, or have other shapes.", "The remaining notes are on the crystal's structure and ground state.", "The ground state's moments on plutonium are the spins alone, without the orbital moments that spin–orbit coupling brings. The real moments on plutonium, and their order, may be quite different, or they may vanish."], "on_the_method": {"known_error": "We have no test on magnets or on bands as narrow as its electrons' and holes', whose masses depend strongly on the functional, and whose real carriers often hop as small polarons."}}, "run_times": {"this_property": ["r²SCAN single point with band energies, 4 runs (16 atoms, 180 k-points, spin-polarised): from 83 s (bands at 320 k-points) to 2.2 min (bands at 297 k-points) on 16 vCPUs (Intel Xeon), summing to 6.6 min.", "BoltzTraP2, band interpolation and Boltzmann transport (16 atoms, 14 bands, 405 irreducible k-points): 8 s on 4 vCPUs (AMD EPYC).", "Together these used 1.8 vCPU-hours."]}}